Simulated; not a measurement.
{"series": "Loss of NEtMe from Ti(NEtMe)Z3 as a radical, in the gas", "what_changes": "the ligand Z, which stays", "about": "These values are gathered from the members' own records, and the series may have further members that aren't given here. A pair of members is compared in the methods that have both. The methods disagree on it if two put it in opposite orders, each by more than any stated margin, and it's otherwise too close to tell if one is within that margin. Signs are counted likewise. A percentage is null where the mean size is within the margin. Agreement between methods doesn't show that they're right.", "quantities": [{"quantity": "the reaction's enthalpy at 298 K, in kJ/mol", "methods_and_checks": ["Single points, in Gaussian bases, on PBE0-D3(BJ) structures, with shared vibrational and spin–orbit terms. CCSD(T) is in a triple-zeta basis, with MP2's correction to quadruple zeta. A member may never have been made. The check that follows covers only the members that are marked as within it. On 30 measured transition metals' bond enthalpies (nearly all to F, Cl or methyl, and none of them to Zr or Hf), ωB97M-V is off by a mean of 18 kJ/mol (4.8%), and passes the marks that were set beforehand."], "members": [{"member": "TiCl3(NEtMe) (Z = Cl)", "note": "ωB97M-V's reaction energy is 42 kJ/mol below CCSD(T)'s 336 (both electronic), so the main value is unsure.", "ωB97M-V": 281.1, "PBE0-D3(BJ)": 290.3, "r²SCAN-D4": 308.8, "ωB97M(2)": 317.5, "CCSD(T)": 323.5}, {"member": "Ti(NEtMe)4 (Z = NEtMe, ethylmethylamido)", "ωB97M-V": 315.1, "PBE0-D3(BJ)": 315.5, "r²SCAN-D4": 321.9, "ωB97M(2)": 341.8}, {"member": "Ti(NEtMe)(OMe)3 (Z = OMe, methoxo)", "note": "ωB97M-V's reaction energy is 29 kJ/mol below CCSD(T)'s 315 (both electronic), so the main value is unsure.", "ωB97M-V": 275.0, "PBE0-D3(BJ)": 278.4, "r²SCAN-D4": 292.5, "ωB97M(2)": 296.2, "CCSD(T)": 303.6}], "agreement": {"margin": 4.0, "all methods": {"on_each_member's_sign": {"agree": 3, "disagree": 0}, "on_each_pair's_order": {"agree": 3, "disagree": 0}}, "PBE0-D3(BJ) against ωB97M-V": {"on_each_member's_sign": {"agree": 3, "disagree": 0}, "on_each_pair's_order": {"agree": 3, "disagree": 0}, "mean_difference": 4.33, "mean_absolute_difference_as_percent_of_the_mean_size": 1.5, "mean_absolute_difference_in_changes_between_members_as_percent_of_their_mean_size": 21.9}, "r²SCAN-D4 against ωB97M-V": {"on_each_member's_sign": {"agree": 3, "disagree": 0}, "on_each_pair's_order": {"agree": 3, "disagree": 0}, "mean_difference": 17.3, "mean_absolute_difference_as_percent_of_the_mean_size": 6.0, "mean_absolute_difference_in_changes_between_members_as_percent_of_their_mean_size": 52.1}, "ωB97M(2) against ωB97M-V": {"on_each_member's_sign": {"agree": 3, "disagree": 0}, "on_each_pair's_order": {"agree": 3, "disagree": 0}, "mean_difference": 28.1, "mean_absolute_difference_as_percent_of_the_mean_size": 9.7, "mean_absolute_difference_in_changes_between_members_as_percent_of_their_mean_size": 37.9}, "CCSD(T) against ωB97M-V": {"on_each_member's_sign": {"agree": 2, "disagree": 0}, "on_each_pair's_order": {"agree": 1, "disagree": 0}, "mean_difference": 35.5, "mean_absolute_difference_as_percent_of_the_mean_size": 12.8, "mean_absolute_difference_in_changes_between_members_as_percent_of_their_mean_size": 226.2}}}, {"quantity": "the length of the bond that breaks, in Å", "methods_and_checks": ["Relaxed in PBE0-D3(BJ), in the DFT code. On 33 measured gas-phase bond lengths, PBE0-D3(BJ) is off by a mean of 0.009 Å (0.5%), and passes the marks that were set beforehand."], "members": [{"member": "TiCl3(NEtMe) (Z = Cl)", "PBE0-D3(BJ)": 1.823}, {"member": "Ti(NEtMe)4 (Z = NEtMe, ethylmethylamido)", "PBE0-D3(BJ)": 1.906}, {"member": "Ti(NEtMe)(OMe)3 (Z = OMe, methoxo)", "PBE0-D3(BJ)": 1.882}]}]}